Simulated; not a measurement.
{"formula": "RbNaPoCl6", "space_group": "P312", "property": "effective masses", "method": {"name": "r²SCAN+rVV10 without spin–orbit coupling or phonons, as the bare bands' conductivity masses, averaged over each edge's carriers at 300 K", "program": "The DFT code and BoltzTraP2 26.3.1"}, "notes": ["A carrier's mass is the harmonic mean over directions.", "The distance to the next band is the least at one k-point, among the states within 0.1 eV of the edge.", "Spin–orbit coupling on its heavy atoms can change the masses markedly.", "Coordinates of k are in the reciprocal axes of the conventional cell.", "The remaining notes are on the crystal's structure and ground state.", "Nearly all the compounds of Po from which the hull is built are copies of like elements' compounds, so a missing competing phase is likelier than usual.", "Without spin–orbit coupling, the gap in r²SCAN+rVV10 of a compound of Pb, Bi or Po can be far wider than the real one, as it is in PbTe and Bi₂Te₃.", "With spin–orbit coupling a gap in r²SCAN+rVV10 is usually too narrow, so it needn't be nearer the real one than the gap without."], "caution": "Some of these results are doubtful; see the notes after them.", "structure": {"cell": {"a": 7.021, "c": 6.884}, "sites": [["Rb", "1a", 0, 0, 0], ["Na", "1d", "1/3", "2/3", 0.5], ["Po", "1f", "2/3", "1/3", 0.5], ["Cl", "6l", 0.3792, 0.0165, 0.7203]], "relaxed_in": "r²SCAN+rVV10", "starting_structure": "a guess, made by putting other elements into another crystal's structure, with its cell estimated from like compounds, by learned potentials and a fit to DFT's volumes"}, "values": {"electron_mass_mₑ": 1.8, "electron_masses_by_direction_mₑ": {"in the ab plane": 2.2, "along c": 1.3}, "electron_density_of_states_mass_mₑ": 2.6, "effective_density_of_conduction_states_at_300_K_per_cm3": 1.1e+20, "conduction_bottom_at": "near k = (0.33, 0.33, 0.25)", "distance_to_the_next_conduction_band_eV": 0.19, "hole_mass_mₑ": 25, "hole_masses_by_direction_mₑ": {"in the ab plane": 36, "along c": 16}, "hole_density_of_states_mass_mₑ": 25, "effective_density_of_valence_states_at_300_K_per_cm3": 3.1e+21, "valence_top_at": "near k = (0.33, 0.33, 0.25)", "distance_to_the_next_valence_band_eV": 0.28}, "ground_state": {"method": "r²SCAN+rVV10", "program": "dft", "energy_above_hull_meV_per_atom": 28, "magnetic_order": "none"}, "notes_on_the_results": {"on_the_method": {"known_error": "We have no test on bands as narrow as its holes', whose masses depend strongly on the functional, and whose real carriers often hop as small polarons."}}, "run_times": {"this_property": ["r²SCAN+rVV10 single point with band energies, 3 runs (9 atoms, 4×4×4 k-mesh): from 34 s (bands at 28 k-points) to 46 s (bands at 34 k-points) on 4 vCPUs (Intel Xeon), summing to 2.1 min.", "r²SCAN+rVV10 single point with band energies, 3 runs (9 atoms, 4×4×4 k-mesh): from 26 s to 55 s (both of those: bands at 320 k-points) on 16 vCPUs, summing to 1.9 min.", "BoltzTraP2, band interpolation and Boltzmann transport (9 atoms, 7 bands, 209 irreducible k-points): 4 s on 4 vCPUs (AMD EPYC).", "Together these used 38 vCPU-minutes."]}}